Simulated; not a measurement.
{"formula": "BaTiS3", "space_group": "P6_3/mmc", "property": "Seebeck coefficient against doping and temperature", "of": {"carriers": "electrons"}, "method": {"name": "Boltzmann equation at a constant relaxation time, on HSE06's bands with spin–orbit coupling, as our own script fitted them to its levels and r²SCAN's", "program": "The DFT code and BoltzTraP2 26.3.1", "known_error": "In our tests on five undoped semimetals at 300 K, it had the wrong sign in two, and missed the measured coefficients by 8 to 79 μV/K, while it gave another, Fe₂VAl, a false gap of about 1 eV. In later tests with the DFT code on ScAs and WSi₂, whose bands overlap by over 1 eV, it had the right signs, and missed their small coefficients by up to 7 μV/K. In our tests on 16 doped crystals with gaps under 1 eV in r²SCAN, it missed 66 measured coefficients by 20 μV/K in the median, and nine in ten by under 70."}, "notes": ["BoltzTraP2 interpolated the bands from 92 k-points that symmetry leaves distinct, and misses further points near the edges by about 5 meV.", "The undoped values hang on the gap, and the coefficient above all on the assumption that electrons and holes have the same relaxation time.", "Each mass is that of one parabolic band with as many electrons and the same conductivity or Seebeck coefficient. Those are of the electrons alone, and count the undoped crystal's own among them.", "The values without an axis are for grains of all orientations side by side.", "While one sign of carrier conducts, the coefficient depends on how the relaxation time changes with energy, and not on its length. The second set of values has scattering in proportion to the density of states, which in doped crystals missed measurements by more, nearly always falling short, and sometimes had the wrong sign.", "Doping only moves the Fermi level in the static crystal's bands, which is crude at 10²¹ per cm³. Phonon drag and polarons are left out, and whether the crystal can be so doped or so heated isn't calculated.", "The remaining notes are on the crystal's structure and ground state.", "A real form can lie above another if it is made at high pressure or temperature. DFT can also misrank two forms, as r²SCAN puts rutile above anatase, and hcp Co above bcc."], "caution": "Some of these results are doubtful; see the notes after them.", "structure": {"cell": {"a": 6.779, "c": 5.843}, "sites": [["Ba", "2c", "1/3", "2/3", 0.25], ["Ti", "2a", 0, 0, 0], ["S", "6h", 0.8351, 0.6702, 0.25]], "relaxed_in": "r²SCAN", "starting_structure": "a calculated one from the Materials Project"}, "values": {"net_doping_per_cm3": [1e+18, 1e+19, 1e+20, 1e+21], "seebeck_coefficient_microvolt_per_K": {"300 K": [-252, -124, -51, null], "600 K": [-77, -164, -108, null], "900 K": [-32, -78, -155, null]}, "seebeck_coefficient_with_scattering_by_density_of_states_microvolt_per_K": {"300 K": [-217, -64, -1, null], "600 K": [-154, -116, -14, null], "900 K": [-112, -105, -42, null]}, "seebeck_coefficient_by_axis_microvolt_per_K": {"a": {"300 K": [-236, -114, -37, null], "600 K": [-8, -125, -78, null], "900 K": [69, 18, -101, null]}, "c": {"300 K": [-279, -137, -62, null], "600 K": [-186, -213, -131, null], "900 K": [-163, -189, -191, null]}}, "conductivity_over_relaxation_time_1e18_per_ohm_m_s": {"300 K": [0.13, 1.1, 6.4, null], "600 K": [0.64, 1.1, 6.0, null], "900 K": [2.0, 2.1, 5.7, null]}, "conductivity_over_relaxation_time_by_axis_1e18_per_ohm_m_s": {"a": {"300 K": [0.13, 0.93, 4.3, null], "600 K": [0.59, 0.88, 3.9, null], "900 K": [1.7, 1.7, 3.5, null]}, "c": {"300 K": [0.15, 1.3, 10, null], "600 K": [0.74, 1.4, 10, null], "900 K": [2.5, 2.9, 10, null]}}, "undoped_seebeck_coefficient_microvolt_per_K": {"300 K": -113, "600 K": -55, "900 K": -26}, "undoped_seebeck_coefficient_with_scattering_by_density_of_states_microvolt_per_K": {"300 K": -284, "600 K": -157, "900 K": -113}, "undoped_seebeck_coefficient_by_axis_microvolt_per_K": {"a": {"300 K": -55, "600 K": 16, "900 K": 75}, "c": {"300 K": -232, "600 K": -174, "900 K": -160}}, "undoped_conductivity_over_relaxation_time_1e18_per_ohm_m_s": {"300 K": 0.054, "600 K": 0.62, "900 K": 1.9}, "undoped_conductivity_over_relaxation_time_by_axis_1e18_per_ohm_m_s": {"a": {"300 K": 0.055, "600 K": 0.58, "900 K": 1.7}, "c": {"300 K": 0.053, "600 K": 0.69, "900 K": 2.5}}, "undoped_carriers_of_each_sign_per_cm3": {"300 K": 3.2e+17, "600 K": 4.8e+18, "900 K": 1.9e+19}, "fermi_level_above_the_conduction_band_bottom_eV": {"300 K": [-0.02, 0.07, 0.24, null], "600 K": [-0.02, 0.03, 0.22, null], "900 K": [0.01, 0.03, 0.18, null]}, "conductivity_mass_in_electron_masses": {"300 K": [0.23, 0.27, 0.44, null], "600 K": [0.31, 0.33, 0.47, null], "900 K": [0.42, 0.42, 0.51, null]}, "seebeck_mass_in_electron_masses": {"300 K": [0.2, 0.22, 0.37, null], "600 K": [0.26, 0.27, 0.43, null], "900 K": [0.37, 0.38, 0.51, null]}, "highest_power_factor_over_relaxation_time_1e10_W_per_m_K2_s": {"300 K": 5.6, "600 K": 15, "900 K": 25}, "doping_at_that_power_factor_per_cm3": {"300 K": 7e+20, "600 K": 7e+20, "900 K": 6e+20}, "seebeck_coefficient_at_that_power_factor_microvolt_per_K": {"300 K": -44, "600 K": -75, "900 K": -101}, "with_a_coefficient_of_at_least_100_microvolt_per_K": {"highest_power_factor_over_relaxation_time_1e10_W_per_m_K2_s": {"300 K": 1.6, "600 K": 8.2}, "doping_at_that_power_factor_per_cm3": {"300 K": 9e+18, "600 K": 1e+20}, "seebeck_coefficient_at_that_power_factor_microvolt_per_K": {"300 K": -128, "600 K": -100}}, "gap_of_these_bands_eV": 0.17}, "ground_state": {"method": "r²SCAN", "program": "dft", "energy_above_hull_meV_per_atom": 13, "magnetic_order": "none"}, "notes_on_the_results": {"notes": ["The bands are r²SCAN's, corrected by a fit to HSE06's own levels at 66 k-points. Near the edges the fit misses a point that is left out of it by about 24 meV, on average.", "The bands have a gap of 0.17 eV, against next to no gap or overlap in r²SCAN with spin–orbit coupling. HSE06 was made self-consistent on a thin k-mesh, which can widen a narrow gap by about 0.05 eV.", "Within 0.3 eV of their bottom, the conduction bands have minima at Γ (one valley). Near the valence band's top the fit misses one of HSE06's own levels by 55 meV.", "If the real crystal has a gap, even HSE06 may leave it too narrow or closed, since the structure was relaxed without one, which can move the bonds that set it.", "The undoped crystal's own electrons and holes change the coefficient by 10 μV/K or more up to 10¹⁸ per cm³ at 300 K, up to 10¹⁹ at 600 K and up to 10²⁰ at 900 K, and the second set's often at heavier doping and lower temperature too. Those values hang on the gap, and on giving electrons and holes the same relaxation time.", "A null Seebeck coefficient at one doping is where the Fermi level would lie over 0.5 eV beyond the gap, which wasn't calculated.", "The highest power factor is sought among the dopings of 10¹⁷ to 10²¹ per cm³ that give the coefficient the carriers' own sign, and leave the Fermi level within 0.5 eV of the gap. At 300 and 600 K its coefficient is under 100 μV/K in size, so the carriers' own conduction of heat would leave a poor thermoelectric.", "The remaining notes are on the crystal's structure and ground state.", "The crystal lies 13 meV per atom above another structure of this formula, one from Alexandria in space group Cc.", "The ground state's bands, in r²SCAN, touch or overlap only slightly, and that functional can close a real gap."]}, "run_times": {"this_property": ["r²SCAN+SOC single point with band energies, 7 runs (10 atoms, 252 k-points): from 10 s (bands at 4 k-points) to 32 s (bands at 87 k-points) on 16 vCPUs, summing to 1.9 min.", "Gaussian-process model of a hybrid's correction to the bands, 5 runs: 1 s each on 4 vCPUs (AMD EPYC), summing to 5 s.", "HSE06+SOC single point with band energies, 4 runs (10 atoms, 3×3×3 k-mesh, light settings): from 90 s (bands at 14 k-points) to 4.3 min (bands at 18 k-points) on 16 vCPUs, summing to 9.4 min.", "BoltzTraP2, band interpolation and Boltzmann transport (10 atoms, 7 bands, 92 irreducible k-points): 9 s on 4 vCPUs (AMD EPYC).", "BoltzTraP2, band interpolation and search for valleys (10 atoms, 7 bands, 92 irreducible k-points): 7 s on 4 vCPUs (AMD EPYC).", "Together these used 3.0 vCPU-hours."]}}